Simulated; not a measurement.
{"formula": "Rb2GeAs2", "space_group": "Ibam", "property": "orbital make-up of the electronic states", "method": {"name": "r²SCAN+rVV10, with Löwdin's projections of the states", "program": "our DFT code", "known_error": "In our tests on 61 crystals, our DFT code and VASP agreed within 0.05 eV on a centre and 1 point on a share nine times in ten, but another choice of orbitals often changes a share by 10 to 60% of itself, and typically moves a centre by 0.1 eV, or by 0.3 for an early metal's d and 0.7 for a metal's p."}, "notes": ["Our DFT code projects the states on free atoms' orbitals, made orthogonal by Löwdin's method, and our own script averages over energy, so counts and shares are approximate.", "A shell's centre is the mean energy of the middle 80% of its filled states, over all its element's atoms, and its marks are the means around their 10% and 90% points. Its count includes its share of the bonds, so a formally empty shell has one too.", "Energies are from the valence-band top, and states are counted down to −17 eV. A shell may have gaps between its marks, so its centre is a mean and needn't be a level. Weight in a distant band can pull a mark far out, and the centre too.", "The shares of the highest filled and the lowest empty state are means over any states that are degenerate with them. Those within 0.3 eV can differ, since a flatter band nearby can outweigh that state.", "The rest of the states lies in shells that aren't named, such as most elements' outer s, or in no orbital, as between the atoms. Most metals' empty p shells aren't projected on, so their neighbours' counts and shares take in part of that weight.", "These states are calculated without spin–orbit coupling, which would split Rb 4p.", "The remaining notes are on the crystal's structure and ground state.", "The gap in r²SCAN+rVV10 is typically 20 to 30% too narrow, by our tests."], "values": {"filled_shells": {"Rb 4p": {"electrons_per_atom": 6.0, "centre_eV": -11.95, "lower_mark_eV": -12.2, "upper_mark_eV": -11.6}, "Ge 4s": {"electrons_per_atom": 1.3, "centre_eV": -9.06, "lower_mark_eV": -13.0, "upper_mark_eV": -6.0}, "Ge 4p": {"electrons_per_atom": 2.5, "centre_eV": null, "lower_mark_eV": null, "upper_mark_eV": -1.7}, "As 4s": {"electrons_per_atom": 1.7, "centre_eV": -9.91, "lower_mark_eV": -12.5, "upper_mark_eV": -5.3}, "As 4p": {"electrons_per_atom": 4.0, "centre_eV": -1.85, "lower_mark_eV": -5.4, "upper_mark_eV": -0.4}}, "shares_within_0.3_eV_of_the_valence_band_top_percent": {"As 4p": 96, "the rest": 4}, "shares_within_0.3_eV_of_the_conduction_band_bottom_percent": {"As 4p": 47, "Ge 4s": 24, "Ge 4p": 4, "As 4s": 1, "the rest": 25}, "shares_of_the_highest_filled_state_percent": {"As 4p": 98, "the rest": 2}, "shares_of_the_lowest_empty_state_percent": {"As 4p": 39, "Ge 4s": 22, "Ge 4p": 6, "As 4s": 3, "the rest": 30}}, "structure": {"cell": {"a": 7.242, "b": 13.837, "c": 6.566}, "sites": [["Rb", "8j", 0.1649, 0.3563, 0], ["Ge", "4a", 0, 0, 0.25], ["As", "8j", 0.1669, 0.0995, 0]], "relaxed_in": "r²SCAN+rVV10", "starting_structure": "a calculated one from the Alexandria database"}, "ground_state": {"method": "r²SCAN+rVV10", "program": "our DFT code", "energy_above_hull_meV_per_atom": 0, "magnetic_order": "none"}, "notes_on_the_results": {"notes": ["Part of Ge 4p lies far down, among the s bands, which pull its lower mark down to −11.1 eV, and can pull its centre too, which comes out at −4.57 eV, so neither is given as a value.", "The highest energy at which Rb 4p holds most of the states is −11.35 eV, with no empty range between that and the next filled states."]}, "run_times": {"this_property": ["Our DFT code, r²SCAN+rVV10 single point with density of states (10 atoms, 5×5×5 k-mesh, 10×10×10 k-mesh for the density of states): 33 s on 16 vCPUs (Intel Xeon)."]}}